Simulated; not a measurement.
{"formula": "Ba2CrF6", "space_group": "Cmce", "property": "magnetic ground state among collinear orders", "method": {"name": "r²SCAN+U (U = 1 eV on Cr)", "program": "dft", "known_error": "On oxides and halides with a U in our tests, it told rightly whether a magnet has a net moment or is an antiferromagnet in 158 of 184, missed measured ordered moments by 0.3 μB on average, and gave an order to 10 of 11 that really have none. Its competing phases and elements may have used any of our builds. Put on one zero, their energies agreed within 0.13 meV per atom in nine of ten, but about one magnetic run in fifty ended in another state."}, "notes": ["The moments are spins alone, and a site's is that within a sphere whose radius is about 0.4 of its atom's shortest bond.", "A label such as F3 counts that element's sites, in the structure's order.", "In our tests on five chlorides and bromides, the gap in r²SCAN with a U was up to 1.5 eV too narrow. We have tested no fluoride, whose gap may be several eV too narrow."], "caution": "Some of these results are doubtful; see the notes after them.", "structure": {"cell": {"a": 15.96, "b": 5.914, "c": 5.993}, "sites": [["Ba", "8d", 0.3468, 0, 0], ["Cr", "4a", 0, 0, 0], ["F", "8d", 0.1224, 0, 0], ["F", "8e", 0.25, 0.2481, 0.25], ["F", "8f", 0, 0.301, 0.1485]], "relaxed_in": "r²SCAN+U (U = 1 eV on Cr)", "starting_structure": "a calculated one from the Materials Project"}, "values": {"magnetic_order": "ferromagnetic", "kind_of_order_is_decided_in_this_method": false, "net_moment_μB_per_formula_unit": 4.0, "magnetisation_T": 0.33, "site_moments_μB": {"Cr": 3.06, "F3": 0.03}, "list_of_orders": [{"order": "parallel spins", "energy_meV_per_magnetic_atom": 0}, {"order": "spins opposed in none of the Cr–Cr pairs at 4.21 Å and all at 8.51 Å", "energy_meV_per_magnetic_atom": 0.0}, {"order": "spins opposed in 1/4 of the Cr–Cr pairs at 4.21 Å and 1/4 at 8.51 Å", "energy_meV_per_magnetic_atom": 5.4}, {"order": "spins opposed in half of the Cr–Cr pairs at 4.21 Å and half at 8.51 Å", "energy_meV_per_magnetic_atom": 10.5}, {"order": "spins opposed in all of the Cr–Cr pairs at 4.21 Å and all at 8.51 Å", "energy_meV_per_magnetic_atom": 21}]}, "ground_state": {"method": "r²SCAN+U", "program": "dft", "energy_above_hull_meV_per_atom": 34}, "notes_on_the_results": {"notes": ["By their coarse meshes of k-points, the list's energies can be several meV off.", "The crystal's relaxation moved far from the starting structure.", "The lowest calculated mixture of competing phases rests on the fitted energy of Cr, with which that metal's compounds are usually off by 0.1 eV for each of its atoms, and seldom by over 0.3. Alloys and other metal-rich compounds of Cr are left out in r²SCAN+U, and one of them might lower the mixture.", "The magnetic order is undecided, since the lowest states are too close to rank with confidence. One of them has opposed spins and no net moment, and the values are for another. The pairs that F bridges at over 140° are Cr–F–Cr at 4.21 Å (146°).", "This is the lowest state found from nine collinear starts. The list's distances and energies, per Cr, are from rougher runs with fewer k-points, on the structure relaxed from parallel spins. With the full k-points, and relaxed only where that promised a gain, the best other state lies within 0.1 meV per Cr of it. The list leaves out further states, from +10.5 up.", "The electrons with a U may settle in several states, and this is the lowest that a search found in this cell."]}}